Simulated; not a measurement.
{"material": "amorphous Ta₀.₆Al₀.₄O₂.₁ on 4H-SiC", "family": "amorphous insulators on GaN and silicon carbide", "design": {"channel": "4H-SiC", "host": "Ta", "guest": "Al", "share": 0.4, "nitrogen": 0}, "what": "one periodic stack of amorphous Ta₀.₆Al₀.₄O₂.₁ and 4H-SiC(0001), with two interfaces", "formula": "Al12Ta18C120H24O75Si120", "method": "Quenched from the melt with the learned potential PET-MAD, and partly relaxed in r²SCAN with the channel's inner planes held. The barriers use this stack's line-up, HSE06 edges for the channel, and dielectric-dependent PBE0 edges for the vibrating glass. The channel is two mirrored halves, whose backs are capped with hydrogen and face each other across a gap.", "check_against_measurements": {"summary": "Barriers for holes were compared with 18 photoemission values from three groups, mostly of simple oxides on GaN. A change of insulator within one group's values was 0.63 eV off, against 1.03 eV for predicting no change, but among the metal oxides alone it was hardly better than predicting no change. Barriers for electrons failed the same check (1.6 eV off, no better than no change), and oxynitrides, the interface's own dipole and the other properties are unchecked.", "properties": {"barrier for holes": {"bar": "missed, with an error in a change of 0.63 eV, where 0.5 was allowed and predicting no change gives 1.03", "least_change_taken_as_resolved": "0.65 eV"}}, "failed": {"barrier for electrons": "an error in a change of 1.63 eV, against a bar of 0.50 and 1.60 for predicting no change"}}, "caveats": ["The hybrid's gaps of these glasses can miss those of real films by about 2 eV either way. Silica's is 9.9 eV against a measured 8.9 (Afanas'ev and Stesmans, 2000), and MgO's barriers on GaN are 2.3 eV for holes and 0.1 for electrons, against a measured 1.2 and 2.8 (Supardan and colleagues, 2019)."], "caution": "Some of these results are doubtful; see the notes after them.", "quench_ps": 13.8, "barriers_ev": {"electrons": 0.744, "holes": 2.485}, "r2scan_gap_at_one_k_point_ev": 1.94, "largest_force_left_ev_angstrom": 0.098, "structure_from_learned_potential": {"lattice_angstrom": [[9.228, 5.328, 0.0], [-9.228, 5.328, 0.0], [0.0, 0.0, 44.613]], "sites_fractional": [["Si", 0.9972, 0.4992, 0.6137], ["Si", 0.1665, 0.8382, 0.6152], ["Si", 0.9915, 0.9944, 0.6144], ["Si", 0.1651, 0.3344, 0.615], ["Si", 0.3322, 0.6649, 0.6145], ["Si", 0.3321, 0.1653, 0.6147], ["Si", 0.4981, 0.4977, 0.6132], ["Si", 0.6617, 0.8344, 0.6138], ["Si", 0.4947, 0.9976, 0.613], ["Si", 0.6664, 0.3351, 0.6127], ["Si", 0.8342, 0.6656, 0.6131], ["Si", 0.8251, 0.1664, 0.6159], ["C", 0.1662, 0.6685, 0.6016], ["C", 0.3306, 0.0006, 0.5997], ["C", 0.1632, 0.1647, 0.6021], ["C", 0.332, 0.4995, 0.6], ["C", 0.4954, 0.8316, 0.5994], ["C", 0.4974, 0.3316, 0.5997], ["C", 0.6659, 0.6671, 0.6009], ["C", 0.8292, 0.0011, 0.6006], ["C", 0.6614, 0.1659, 0.5998], ["C", 0.8322, 0.4996, 0.5989], ["C", 0.9991, 0.8327, 0.5997], ["C", 0.9971, 0.3314, 0.6011], ["Si", 0.1668, 0.6674, 0.5584], ["Si", 0.3327, 0.0002, 0.5577], ["Si", 0.1659, 0.1663, 0.5586], ["Si", 0.333, 0.5, 0.5578], ["Si", 0.499, 0.8329, 0.5575], ["Si", 0.4993, 0.3326, 0.5576], ["Si", 0.6666, 0.667, 0.558], ["Si", 0.8326, 0.0005, 0.5582], ["Si", 0.6658, 0.1664, 0.5577], ["Si", 0.8333, 0.4999, 0.5572], ["Si", 0.0001, 0.8332, 0.5577], ["Si", 0.9993, 0.3326, 0.5584], ["C", 0.1667, 0.5, 0.5438], ["C", 0.3333, 0.8333, 0.5438], ["C", 0.1667, 1.0, 0.5438], ["C", 0.3333, 0.3333, 0.5438], ["C", 0.5, 0.6667, 0.5438], ["C", 0.5, 0.1667, 0.5438], ["C", 0.6667, 0.5, 0.5438], ["C", 0.8333, 0.8333, 0.5438], ["C", 0.6667, 1.0, 0.5438], ["C", 0.8333, 0.3333, 0.5438], ["C", 0.0, 0.6667, 0.5438], ["C", 0.0, 0.1667, 0.5438], ["Si", 0.1667, 0.5, 0.5014], ["Si", 0.3333, 0.8333, 0.5014], ["Si", 0.1667, 1.0, 0.5014], ["Si", 0.3333, 0.3333, 0.5014], ["Si", 0.5, 0.6667, 0.5014], ["Si", 0.5, 0.1667, 0.5014], ["Si", 0.6667, 0.5, 0.5014], ["Si", 0.8333, 0.8333, 0.5014], ["Si", 0.6667, 1.0, 0.5014], ["Si", 0.8333, 0.3333, 0.5014], ["Si", 0.0, 0.6667, 0.5014], ["Si", 0.0, 0.1667, 0.5014], ["C", 0.1667, 0.6667, 0.4873], ["C", 0.3333, 0.0, 0.4873], ["C", 0.1667, 0.1667, 0.4873], ["C", 0.3333, 0.5, 0.4873], ["C", 0.5, 0.8333, 0.4873], ["C", 0.5, 0.3333, 0.4873], ["C", 0.6667, 0.6667, 0.4873], ["C", 0.8333, 0.0, 0.4873], ["C", 0.6667, 0.1667, 0.4873], ["C", 0.8333, 0.5, 0.4873], ["C", 0.0, 0.8333, 0.4873], ["C", 0.0, 0.3333, 0.4873], ["Si", 0.1667, 0.6667, 0.4449], ["Si", 0.3333, 0.0, 0.4449], ["Si", 0.1667, 0.1667, 0.4449], ["Si", 0.3333, 0.5, 0.4449], ["Si", 0.5, 0.8333, 0.4449], ["Si", 0.5, 0.3333, 0.4449], ["Si", 0.6667, 0.6667, 0.4449], ["Si", 0.8333, 0.0, 0.4449], ["Si", 0.6667, 0.1667, 0.4449], ["Si", 0.8333, 0.5, 0.4449], ["Si", 0.0, 0.8333, 0.4449], ["Si", 0.0, 0.3333, 0.4449], ["C", 1.0, 0.5, 0.431], ["C", 0.1667, 0.8333, 0.431], ["C", 0.0, 0.0, 0.431], ["C", 0.1667, 0.3333, 0.431], ["C", 0.3333, 0.6667, 0.431], ["C", 0.3333, 0.1667, 0.431], ["C", 0.5, 0.5, 0.431], ["C", 0.6667, 0.8333, 0.431], ["C", 0.5, 1.0, 0.431], ["C", 0.6667, 0.3333, 0.431], ["C", 0.8333, 0.6667, 0.431], ["C", 0.8333, 0.1667, 0.431], ["Si", 1.0, 0.5, 0.3885], ["Si", 0.1667, 0.8333, 0.3885], ["Si", 0.0, 0.0, 0.3885], ["Si", 0.1667, 0.3333, 0.3885], ["Si", 0.3333, 0.6667, 0.3885], ["Si", 0.3333, 0.1667, 0.3885], ["Si", 0.5, 0.5, 0.3885], ["Si", 0.6667, 0.8333, 0.3885], ["Si", 0.5, 1.0, 0.3885], ["Si", 0.6667, 0.3333, 0.3885], ["Si", 0.8333, 0.6667, 0.3885], ["Si", 0.8333, 0.1667, 0.3885], ["C", 0.1667, 0.6667, 0.3744], ["C", 0.3333, 0.0, 0.3744], ["C", 0.1667, 0.1667, 0.3744], ["C", 0.3333, 0.5, 0.3744], ["C", 0.5, 0.8333, 0.3744], ["C", 0.5, 0.3333, 0.3744], ["C", 0.6667, 0.6667, 0.3744], ["C", 0.8333, 0.0, 0.3744], ["C", 0.6667, 0.1667, 0.3744], ["C", 0.8333, 0.5, 0.3744], ["C", 0.0, 0.8333, 0.3744], ["C", 0.0, 0.3333, 0.3744], ["H", 0.1667, 0.6667, 0.3504], ["H", 0.3333, 0.0, 0.3504], ["H", 0.1667, 0.1667, 0.3504], ["H", 0.3333, 0.5, 0.3504], ["H", 0.5, 0.8333, 0.3504], ["H", 0.5, 0.3333, 0.3504], ["H", 0.6667, 0.6667, 0.3504], ["H", 0.8333, 0.0, 0.3504], ["H", 0.6667, 0.1667, 0.3504], ["H", 0.8333, 0.5, 0.3504], ["H", 0.0, 0.8333, 0.3504], ["H", 0.0, 0.3333, 0.3504], ["Si", 0.0022, 0.5093, 0.9982], ["Si", 0.1664, 0.8382, 0.9988], ["Si", 0.9962, 0.0077, 0.9994], ["Si", 0.17, 0.3353, 0.9985], ["Si", 0.3329, 0.6682, 0.0005], ["Si", 0.3337, 0.1693, 0.0], ["Si", 0.5035, 0.5024, 0.999], ["Si", 0.6681, 0.8377, 0.9992], ["Si", 0.4953, 0.996, 0.9991], ["Si", 0.6657, 0.3339, 0.0012], ["Si", 0.8327, 0.6676, 0.9992], ["Si", 0.8326, 0.1743, 0.0033], ["C", 0.1682, 0.673, 0.0138], ["C", 0.3321, 0.0011, 0.0136], ["C", 0.1665, 0.1684, 0.014], ["C", 0.336, 0.5025, 0.0131], ["C", 0.5006, 0.8339, 0.0139], ["C", 0.4993, 0.3356, 0.0143], ["C", 0.668, 0.6703, 0.0133], ["C", 0.8308, 0.0036, 0.015], ["C", 0.6604, 0.1651, 0.0146], ["C", 0.8333, 0.5018, 0.0142], ["C", 0.9993, 0.8375, 0.0124], ["C", 0.0047, 0.3416, 0.0134], ["Si", 0.1668, 0.6679, 0.0561], ["Si", 0.3329, 0.9997, 0.0562], ["Si", 0.1664, 0.1669, 0.0561], ["Si", 0.3339, 0.5002, 0.0559], ["Si", 0.5004, 0.8335, 0.0563], ["Si", 0.4996, 0.3339, 0.0564], ["Si", 0.6668, 0.6672, 0.056], ["Si", 0.8328, 0.0001, 0.0567], ["Si", 0.6647, 0.1659, 0.0567], ["Si", 0.8336, 0.5004, 0.0562], ["Si", 0.0001, 0.8341, 0.0557], ["Si", 0.0017, 0.3357, 0.056], ["C", 0.1667, 0.5, 0.0704], ["C", 0.3333, 0.8333, 0.0704], ["C", 0.1667, 1.0, 0.0704], ["C", 0.3333, 0.3333, 0.0704], ["C", 0.5, 0.6667, 0.0704], ["C", 0.5, 0.1667, 0.0704], ["C", 0.6667, 0.5, 0.0704], ["C", 0.8333, 0.8333, 0.0704], ["C", 0.6667, 1.0, 0.0704], ["C", 0.8333, 0.3333, 0.0704], ["C", 0.0, 0.6667, 0.0704], ["C", 0.0, 0.1667, 0.0704], ["Si", 0.1667, 0.5, 0.1129], ["Si", 0.3333, 0.8333, 0.1129], ["Si", 0.1667, 1.0, 0.1129], ["Si", 0.3333, 0.3333, 0.1129], ["Si", 0.5, 0.6667, 0.1129], ["Si", 0.5, 0.1667, 0.1129], ["Si", 0.6667, 0.5, 0.1129], ["Si", 0.8333, 0.8333, 0.1129], ["Si", 0.6667, 1.0, 0.1129], ["Si", 0.8333, 0.3333, 0.1129], ["Si", 0.0, 0.6667, 0.1129], ["Si", 0.0, 0.1667, 0.1129], ["C", 0.1667, 0.6667, 0.127], ["C", 0.3333, 0.0, 0.127], ["C", 0.1667, 0.1667, 0.127], ["C", 0.3333, 0.5, 0.127], ["C", 0.5, 0.8333, 0.127], ["C", 0.5, 0.3333, 0.127], ["C", 0.6667, 0.6667, 0.127], ["C", 0.8333, 0.0, 0.127], ["C", 0.6667, 0.1667, 0.127], ["C", 0.8333, 0.5, 0.127], ["C", 0.0, 0.8333, 0.127], ["C", 0.0, 0.3333, 0.127], ["Si", 0.1667, 0.6667, 0.1693], ["Si", 0.3333, 0.0, 0.1693], ["Si", 0.1667, 0.1667, 0.1693], ["Si", 0.3333, 0.5, 0.1693], ["Si", 0.5, 0.8333, 0.1693], ["Si", 0.5, 0.3333, 0.1693], ["Si", 0.6667, 0.6667, 0.1693], ["Si", 0.8333, 0.0, 0.1693], ["Si", 0.6667, 0.1667, 0.1693], ["Si", 0.8333, 0.5, 0.1693], ["Si", 0.0, 0.8333, 0.1693], ["Si", 0.0, 0.3333, 0.1693], ["C", 1.0, 0.5, 0.1833], ["C", 0.1667, 0.8333, 0.1833], ["C", 0.0, 0.0, 0.1833], ["C", 0.1667, 0.3333, 0.1833], ["C", 0.3333, 0.6667, 0.1833], ["C", 0.3333, 0.1667, 0.1833], ["C", 0.5, 0.5, 0.1833], ["C", 0.6667, 0.8333, 0.1833], ["C", 0.5, 1.0, 0.1833], ["C", 0.6667, 0.3333, 0.1833], ["C", 0.8333, 0.6667, 0.1833], ["C", 0.8333, 0.1667, 0.1833], ["Si", 1.0, 0.5, 0.2258], ["Si", 0.1667, 0.8333, 0.2258], ["Si", 0.0, 0.0, 0.2258], ["Si", 0.1667, 0.3333, 0.2258], ["Si", 0.3333, 0.6667, 0.2258], ["Si", 0.3333, 0.1667, 0.2258], ["Si", 0.5, 0.5, 0.2258], ["Si", 0.6667, 0.8333, 0.2258], ["Si", 0.5, 1.0, 0.2258], ["Si", 0.6667, 0.3333, 0.2258], ["Si", 0.8333, 0.6667, 0.2258], ["Si", 0.8333, 0.1667, 0.2258], ["C", 0.1667, 0.6667, 0.2399], ["C", 0.3333, 0.0, 0.2399], ["C", 0.1667, 0.1667, 0.2399], ["C", 0.3333, 0.5, 0.2399], ["C", 0.5, 0.8333, 0.2399], ["C", 0.5, 0.3333, 0.2399], ["C", 0.6667, 0.6667, 0.2399], ["C", 0.8333, 0.0, 0.2399], ["C", 0.6667, 0.1667, 0.2399], ["C", 0.8333, 0.5, 0.2399], ["C", 0.0, 0.8333, 0.2399], ["C", 0.0, 0.3333, 0.2399], ["H", 0.1667, 0.6667, 0.2639], ["H", 0.3333, 0.0, 0.2639], ["H", 0.1667, 0.1667, 0.2639], ["H", 0.3333, 0.5, 0.2639], ["H", 0.5, 0.8333, 0.2639], ["H", 0.5, 0.3333, 0.2639], ["H", 0.6667, 0.6667, 0.2639], ["H", 0.8333, 0.0, 0.2639], ["H", 0.6667, 0.1667, 0.2639], ["H", 0.8333, 0.5, 0.2639], ["H", 0.0, 0.8333, 0.2639], ["H", 0.0, 0.3333, 0.2639], ["O", 0.7079, 0.4461, 0.8577], ["Ta", 0.7529, 0.4258, 0.8179], ["O", 0.3274, 0.3933, 0.905], ["O", 0.8783, 0.2304, 0.8566], ["O", 0.3475, 0.1669, 0.652], ["O", 0.3363, 0.5607, 0.7941], ["O", 0.0369, 0.0465, 0.7543], ["Al", 0.2731, 0.8765, 0.8115], ["O", 0.4781, 0.9811, 0.6499], ["O", 0.1847, 0.3337, 0.9628], ["O", 0.8478, 0.6623, 0.65], ["O", 0.3482, 0.3048, 0.7773], ["O", 0.343, 0.8558, 0.6976], ["O", 0.8225, 0.9089, 0.9133], ["Ta", 0.8566, 0.4972, 0.6805], ["O", 0.0121, 0.2111, 0.9148], ["O", 0.5508, 0.5873, 0.7548], ["Ta", 0.3733, 0.8088, 0.9327], ["Ta", 0.8334, 0.6256, 0.8803], ["O", 0.8185, 0.3318, 0.7005], ["O", 0.2008, 0.6991, 0.9091], ["O", 0.9894, 0.7866, 0.9078], ["Al", 0.6546, 0.7641, 0.9261], ["O", 0.9647, 0.961, 0.6501], ["O", 0.5175, 0.1741, 0.6912], ["Al", 0.8371, 0.8982, 0.8368], ["O", 0.7119, 0.0805, 0.9126], ["O", 0.2732, 0.8749, 0.852], ["O", 0.7936, 0.7424, 0.8566], ["O", 0.525, 0.5024, 0.9622], ["O", 0.1727, 0.8657, 0.6518], ["O", 0.1634, 0.8457, 0.9596], ["O", 0.937, 0.4745, 0.8064], ["O", 0.3246, 0.0796, 0.7322], ["O", 0.7126, 0.8813, 0.744], ["Al", 0.6353, 0.7129, 0.7261], ["O", 0.6342, 0.2312, 0.8079], ["O", 0.5696, 0.0803, 0.8592], ["O", 0.0717, 0.3288, 0.8068], ["O", 0.9726, 0.0531, 0.8124], ["Al", 0.1691, 0.6999, 0.8706], ["O", 0.2341, 0.0011, 0.7946], ["O", 0.9919, 0.6414, 0.8598], ["O", 0.8346, 0.5157, 0.9172], ["Ta", 0.473, 0.4955, 0.7912], ["Ta", 0.9522, 0.8258, 0.6806], ["O", 0.5062, 0.781, 0.9123], ["Ta", 0.1551, 0.5381, 0.8093], ["Ta", 0.2333, 0.1102, 0.7632], ["O", 0.1657, 0.0845, 0.9165], ["Al", 0.9977, 0.9555, 0.8998], ["O", 0.4864, 0.6759, 0.7009], ["O", 0.9782, 0.0188, 0.8645], ["O", 0.7987, 0.1676, 0.6512], ["O", 0.9785, 0.0253, 0.9636], ["Ta", 0.3104, 0.0018, 0.6856], ["O", 0.3313, 0.6745, 0.9636], ["O", 0.4928, 0.4797, 0.6499], ["Al", 0.1911, 0.2661, 0.9281], ["O", 0.1747, 0.711, 0.7943], ["O", 0.7651, 0.0888, 0.7864], ["O", 0.0116, 0.5436, 0.9628], ["O", 0.6609, 0.3348, 0.9646], ["O", 0.1263, 0.9722, 0.6979], ["O", 0.5298, 0.3309, 0.9055], ["O", 0.7681, 0.8178, 0.7995], ["O", 0.6425, 0.0031, 0.6988], ["O", 0.3636, 0.3624, 0.7008], ["O", 0.3626, 0.9829, 0.9113], ["O", 0.6747, 0.354, 0.6498], ["Al", 0.2622, 0.0224, 0.9384], ["O", 0.8275, 0.187, 0.9673], ["O", 0.3353, 0.1641, 0.9635], ["O", 0.4707, 0.9679, 0.9627], ["O", 0.6378, 0.8357, 0.6498], ["O", 0.9835, 0.4992, 0.65], ["Ta", 0.2966, 0.4889, 0.6826], ["O", 0.1694, 0.4839, 0.7069], ["Ta", 0.8452, 0.9731, 0.7736], ["Ta", 0.6274, 0.0529, 0.8167], ["O", 0.181, 0.3557, 0.6513], ["O", 0.3409, 0.6595, 0.6519], ["O", 0.3709, 0.1738, 0.8599], ["O", 0.6649, 0.62, 0.9094], ["O", 0.6753, 0.8484, 0.9622], ["Ta", 0.0318, 0.2078, 0.8408], ["O", 0.4787, 0.4779, 0.836], ["O", 0.7911, 0.7777, 0.7026], ["O", 0.2037, 0.5825, 0.8486], ["O", 0.8349, 0.6616, 0.9623], ["Ta", 0.8568, 0.0828, 0.9373], ["O", 0.4531, 0.9249, 0.8019], ["O", 0.2161, 0.2985, 0.855], ["O", 0.674, 0.4844, 0.6981], ["Al", 0.7262, 0.0866, 0.8749], ["Ta", 0.4091, 0.3569, 0.8711], ["Ta", 0.6417, 0.4532, 0.9355], ["O", 0.7059, 0.9589, 0.8444], ["Al", 0.9852, 0.6666, 0.9403], ["O", 0.6699, 0.5046, 0.7946], ["Ta", 0.5077, 0.844, 0.6788], ["Al", 0.6958, 0.1715, 0.6819], ["O", 0.9798, 0.6715, 0.699], ["Ta", 0.5076, 0.3488, 0.6794], ["Al", 0.396, 0.0356, 0.8731]]}, "structure_after_r2scan": {"lattice_angstrom": [[9.228, 5.328, 0.0], [-9.228, 5.328, 0.0], [0.0, 0.0, 44.613]], "sites_fractional": [["Si", 0.9985, 0.4977, 0.6136], ["Si", 0.1671, 0.8359, 0.6149], ["Si", 0.9936, 0.9941, 0.6143], ["Si", 0.1659, 0.3329, 0.615], ["Si", 0.3339, 0.6631, 0.6148], ["Si", 0.3342, 0.1639, 0.6146], ["Si", 0.4988, 0.4962, 0.6133], ["Si", 0.6639, 0.8333, 0.6137], ["Si", 0.4954, 0.9952, 0.6135], ["Si", 0.6681, 0.3354, 0.6125], ["Si", 0.8359, 0.6647, 0.613], ["Si", 0.8263, 0.1653, 0.616], ["C", 0.1676, 0.6669, 0.6017], ["C", 0.332, 0.9988, 0.5998], ["C", 0.165, 0.1639, 0.6021], ["C", 0.3328, 0.498, 0.6001], ["C", 0.497, 0.8303, 0.5996], ["C", 0.4987, 0.331, 0.5996], ["C", 0.6669, 0.6657, 0.6011], ["C", 0.8309, 0.0006, 0.6007], ["C", 0.6621, 0.1648, 0.6002], ["C", 0.834, 0.4992, 0.5987], ["C", 0.0002, 0.8321, 0.5996], ["C", 0.9979, 0.3301, 0.6011], ["Si", 0.1671, 0.667, 0.5584], ["Si", 0.333, 0.9998, 0.5577], ["Si", 0.1663, 0.1661, 0.5586], ["Si", 0.3331, 0.4998, 0.5578], ["Si", 0.4991, 0.8326, 0.5576], ["Si", 0.4994, 0.3324, 0.5575], ["Si", 0.6668, 0.6666, 0.558], ["Si", 0.8329, 0.0005, 0.5582], ["Si", 0.6657, 0.1661, 0.5579], ["Si", 0.8336, 0.4999, 0.5572], ["Si", 0.0003, 0.8331, 0.5577], ["Si", 0.9993, 0.3322, 0.5584], ["C", 0.1667, 0.5, 0.5438], ["C", 0.3333, 0.8333, 0.5438], ["C", 0.1667, 1.0, 0.5438], ["C", 0.3333, 0.3333, 0.5438], ["C", 0.5, 0.6667, 0.5438], ["C", 0.5, 0.1667, 0.5438], ["C", 0.6667, 0.5, 0.5438], ["C", 0.8333, 0.8333, 0.5438], ["C", 0.6667, 1.0, 0.5438], ["C", 0.8333, 0.3333, 0.5438], ["C", 0.0, 0.6667, 0.5438], ["C", 0.0, 0.1667, 0.5438], ["Si", 0.1667, 0.5, 0.5014], ["Si", 0.3333, 0.8333, 0.5014], ["Si", 0.1667, 1.0, 0.5014], ["Si", 0.3333, 0.3333, 0.5014], ["Si", 0.5, 0.6667, 0.5014], ["Si", 0.5, 0.1667, 0.5014], ["Si", 0.6667, 0.5, 0.5014], ["Si", 0.8333, 0.8333, 0.5014], ["Si", 0.6667, 1.0, 0.5014], ["Si", 0.8333, 0.3333, 0.5014], ["Si", 0.0, 0.6667, 0.5014], ["Si", 0.0, 0.1667, 0.5014], ["C", 0.1667, 0.6667, 0.4873], ["C", 0.3333, 0.0, 0.4873], ["C", 0.1667, 0.1667, 0.4873], ["C", 0.3333, 0.5, 0.4873], ["C", 0.5, 0.8333, 0.4873], ["C", 0.5, 0.3333, 0.4873], ["C", 0.6667, 0.6667, 0.4873], ["C", 0.8333, 0.0, 0.4873], ["C", 0.6667, 0.1667, 0.4873], ["C", 0.8333, 0.5, 0.4873], ["C", 0.0, 0.8333, 0.4873], ["C", 0.0, 0.3333, 0.4873], ["Si", 0.1667, 0.6667, 0.4449], ["Si", 0.3333, 0.0, 0.4449], ["Si", 0.1667, 0.1667, 0.4449], ["Si", 0.3333, 0.5, 0.4449], ["Si", 0.5, 0.8333, 0.4449], ["Si", 0.5, 0.3333, 0.4449], ["Si", 0.6667, 0.6667, 0.4449], ["Si", 0.8333, 0.0, 0.4449], ["Si", 0.6667, 0.1667, 0.4449], ["Si", 0.8333, 0.5, 0.4449], ["Si", 0.0, 0.8333, 0.4449], ["Si", 0.0, 0.3333, 0.4449], ["C", 1.0, 0.5, 0.431], ["C", 0.1667, 0.8333, 0.431], ["C", 0.0, 0.0, 0.431], ["C", 0.1667, 0.3333, 0.431], ["C", 0.3333, 0.6667, 0.431], ["C", 0.3333, 0.1667, 0.431], ["C", 0.5, 0.5, 0.431], ["C", 0.6667, 0.8333, 0.431], ["C", 0.5, 1.0, 0.431], ["C", 0.6667, 0.3333, 0.431], ["C", 0.8333, 0.6667, 0.431], ["C", 0.8333, 0.1667, 0.431], ["Si", 1.0, 0.5, 0.3885], ["Si", 0.1667, 0.8333, 0.3885], ["Si", 0.0, 0.0, 0.3885], ["Si", 0.1667, 0.3333, 0.3885], ["Si", 0.3333, 0.6667, 0.3885], ["Si", 0.3333, 0.1667, 0.3885], ["Si", 0.5, 0.5, 0.3885], ["Si", 0.6667, 0.8333, 0.3885], ["Si", 0.5, 1.0, 0.3885], ["Si", 0.6667, 0.3333, 0.3885], ["Si", 0.8333, 0.6667, 0.3885], ["Si", 0.8333, 0.1667, 0.3885], ["C", 0.1667, 0.6667, 0.3744], ["C", 0.3333, 0.0, 0.3744], ["C", 0.1667, 0.1667, 0.3744], ["C", 0.3333, 0.5, 0.3744], ["C", 0.5, 0.8333, 0.3744], ["C", 0.5, 0.3333, 0.3744], ["C", 0.6667, 0.6667, 0.3744], ["C", 0.8333, 0.0, 0.3744], ["C", 0.6667, 0.1667, 0.3744], ["C", 0.8333, 0.5, 0.3744], ["C", 0.0, 0.8333, 0.3744], ["C", 0.0, 0.3333, 0.3744], ["H", 0.1667, 0.6667, 0.3504], ["H", 0.3333, 0.0, 0.3504], ["H", 0.1667, 0.1667, 0.3504], ["H", 0.3333, 0.5, 0.3504], ["H", 0.5, 0.8333, 0.3504], ["H", 0.5, 0.3333, 0.3504], ["H", 0.6667, 0.6667, 0.3504], ["H", 0.8333, 0.0, 0.3504], ["H", 0.6667, 0.1667, 0.3504], ["H", 0.8333, 0.5, 0.3504], ["H", 0.0, 0.8333, 0.3504], ["H", 0.0, 0.3333, 0.3504], ["Si", 0.0036, 0.5058, 0.9991], ["Si", 0.1663, 0.8342, 0.9995], ["Si", 0.9991, 0.0042, 0.0009], ["Si", 0.1712, 0.3328, 0.9988], ["Si", 0.3349, 0.6666, 0.0008], ["Si", 0.3338, 0.1688, 0.0002], ["Si", 0.5051, 0.5005, 0.999], ["Si", 0.6701, 0.8356, 0.9998], ["Si", 0.4934, 0.9949, 0.9988], ["Si", 0.6673, 0.3323, 0.0017], ["Si", 0.833, 0.6658, 0.0002], ["Si", 0.8343, 0.1707, 0.0024], ["C", 0.17, 0.6703, 0.0141], ["C", 0.3319, 0.0006, 0.0137], ["C", 0.1682, 0.1671, 0.0146], ["C", 0.3371, 0.5008, 0.0131], ["C", 0.502, 0.8343, 0.0136], ["C", 0.5003, 0.3338, 0.0143], ["C", 0.6681, 0.6683, 0.0137], ["C", 0.8326, 0.0017, 0.0151], ["C", 0.6622, 0.163, 0.014], ["C", 0.8343, 0.5001, 0.0145], ["C", 0.9999, 0.8344, 0.0133], ["C", 0.0048, 0.3383, 0.0133], ["Si", 0.1672, 0.6675, 0.0563], ["Si", 0.3328, 0.9998, 0.0562], ["Si", 0.1669, 0.1668, 0.0565], ["Si", 0.3341, 0.4998, 0.0559], ["Si", 0.5006, 0.8339, 0.0561], ["Si", 0.4996, 0.3336, 0.0564], ["Si", 0.6667, 0.6668, 0.0561], ["Si", 0.8329, 0.9999, 0.0568], ["Si", 0.6649, 0.1652, 0.0564], ["Si", 0.8336, 0.5, 0.0564], ["Si", 0.0001, 0.8334, 0.0561], ["Si", 0.0015, 0.3349, 0.0559], ["C", 0.1667, 0.5, 0.0704], ["C", 0.3333, 0.8333, 0.0704], ["C", 0.1667, 1.0, 0.0704], ["C", 0.3333, 0.3333, 0.0704], ["C", 0.5, 0.6667, 0.0704], ["C", 0.5, 0.1667, 0.0704], ["C", 0.6667, 0.5, 0.0704], ["C", 0.8333, 0.8333, 0.0704], ["C", 0.6667, 1.0, 0.0704], ["C", 0.8333, 0.3333, 0.0704], ["C", 0.0, 0.6667, 0.0704], ["C", 0.0, 0.1667, 0.0704], ["Si", 0.1667, 0.5, 0.1129], ["Si", 0.3333, 0.8333, 0.1129], ["Si", 0.1667, 1.0, 0.1129], ["Si", 0.3333, 0.3333, 0.1129], ["Si", 0.5, 0.6667, 0.1129], ["Si", 0.5, 0.1667, 0.1129], ["Si", 0.6667, 0.5, 0.1129], ["Si", 0.8333, 0.8333, 0.1129], ["Si", 0.6667, 1.0, 0.1129], ["Si", 0.8333, 0.3333, 0.1129], ["Si", 0.0, 0.6667, 0.1129], ["Si", 0.0, 0.1667, 0.1129], ["C", 0.1667, 0.6667, 0.127], ["C", 0.3333, 0.0, 0.127], ["C", 0.1667, 0.1667, 0.127], ["C", 0.3333, 0.5, 0.127], ["C", 0.5, 0.8333, 0.127], ["C", 0.5, 0.3333, 0.127], ["C", 0.6667, 0.6667, 0.127], ["C", 0.8333, 0.0, 0.127], ["C", 0.6667, 0.1667, 0.127], ["C", 0.8333, 0.5, 0.127], ["C", 0.0, 0.8333, 0.127], ["C", 0.0, 0.3333, 0.127], ["Si", 0.1667, 0.6667, 0.1693], ["Si", 0.3333, 0.0, 0.1693], ["Si", 0.1667, 0.1667, 0.1693], ["Si", 0.3333, 0.5, 0.1693], ["Si", 0.5, 0.8333, 0.1693], ["Si", 0.5, 0.3333, 0.1693], ["Si", 0.6667, 0.6667, 0.1693], ["Si", 0.8333, 0.0, 0.1693], ["Si", 0.6667, 0.1667, 0.1693], ["Si", 0.8333, 0.5, 0.1693], ["Si", 0.0, 0.8333, 0.1693], ["Si", 0.0, 0.3333, 0.1693], ["C", 1.0, 0.5, 0.1833], ["C", 0.1667, 0.8333, 0.1833], ["C", 0.0, 0.0, 0.1833], ["C", 0.1667, 0.3333, 0.1833], ["C", 0.3333, 0.6667, 0.1833], ["C", 0.3333, 0.1667, 0.1833], ["C", 0.5, 0.5, 0.1833], ["C", 0.6667, 0.8333, 0.1833], ["C", 0.5, 1.0, 0.1833], ["C", 0.6667, 0.3333, 0.1833], ["C", 0.8333, 0.6667, 0.1833], ["C", 0.8333, 0.1667, 0.1833], ["Si", 1.0, 0.5, 0.2258], ["Si", 0.1667, 0.8333, 0.2258], ["Si", 0.0, 0.0, 0.2258], ["Si", 0.1667, 0.3333, 0.2258], ["Si", 0.3333, 0.6667, 0.2258], ["Si", 0.3333, 0.1667, 0.2258], ["Si", 0.5, 0.5, 0.2258], ["Si", 0.6667, 0.8333, 0.2258], ["Si", 0.5, 1.0, 0.2258], ["Si", 0.6667, 0.3333, 0.2258], ["Si", 0.8333, 0.6667, 0.2258], ["Si", 0.8333, 0.1667, 0.2258], ["C", 0.1667, 0.6667, 0.2399], ["C", 0.3333, 0.0, 0.2399], ["C", 0.1667, 0.1667, 0.2399], ["C", 0.3333, 0.5, 0.2399], ["C", 0.5, 0.8333, 0.2399], ["C", 0.5, 0.3333, 0.2399], ["C", 0.6667, 0.6667, 0.2399], ["C", 0.8333, 0.0, 0.2399], ["C", 0.6667, 0.1667, 0.2399], ["C", 0.8333, 0.5, 0.2399], ["C", 0.0, 0.8333, 0.2399], ["C", 0.0, 0.3333, 0.2399], ["H", 0.1667, 0.6667, 0.2639], ["H", 0.3333, 0.0, 0.2639], ["H", 0.1667, 0.1667, 0.2639], ["H", 0.3333, 0.5, 0.2639], ["H", 0.5, 0.8333, 0.2639], ["H", 0.5, 0.3333, 0.2639], ["H", 0.6667, 0.6667, 0.2639], ["H", 0.8333, 0.0, 0.2639], ["H", 0.6667, 0.1667, 0.2639], ["H", 0.8333, 0.5, 0.2639], ["H", 0.0, 0.8333, 0.2639], ["H", 0.0, 0.3333, 0.2639], ["O", 0.7396, 0.4158, 0.8572], ["Ta", 0.7715, 0.3922, 0.8172], ["O", 0.3477, 0.3637, 0.9078], ["O", 0.8873, 0.1968, 0.8551], ["O", 0.355, 0.1639, 0.6518], ["O", 0.3584, 0.5306, 0.7942], ["O", 0.0534, 0.0156, 0.7554], ["Al", 0.2938, 0.8434, 0.8093], ["O", 0.4767, 0.9732, 0.6505], ["O", 0.1879, 0.3253, 0.9633], ["O", 0.8532, 0.6613, 0.6499], ["O", 0.3702, 0.2776, 0.7775], ["O", 0.3473, 0.8449, 0.6973], ["O", 0.8456, 0.8962, 0.916], ["Ta", 0.8603, 0.4962, 0.6801], ["O", 0.0396, 0.193, 0.9149], ["O", 0.5681, 0.5607, 0.7536], ["Ta", 0.3969, 0.7962, 0.9309], ["Ta", 0.8536, 0.5963, 0.8808], ["O", 0.8236, 0.3321, 0.7008], ["O", 0.2393, 0.6799, 0.9064], ["O", 0.0006, 0.7622, 0.9083], ["Al", 0.6772, 0.7527, 0.9283], ["O", 0.9706, 0.9633, 0.6503], ["O", 0.5279, 0.1719, 0.6905], ["Al", 0.8522, 0.8655, 0.8372], ["O", 0.7296, 0.0643, 0.9119], ["O", 0.2922, 0.8452, 0.8499], ["O", 0.814, 0.7101, 0.8562], ["O", 0.5295, 0.4983, 0.9622], ["O", 0.1719, 0.8591, 0.6518], ["O", 0.1611, 0.8369, 0.9609], ["O", 0.9564, 0.4408, 0.8069], ["O", 0.34, 0.0593, 0.7308], ["O", 0.719, 0.8528, 0.7458], ["Al", 0.6448, 0.6912, 0.7251], ["O", 0.6479, 0.1967, 0.8079], ["O", 0.581, 0.0452, 0.8584], ["O", 0.0921, 0.2941, 0.8066], ["O", 0.989, 0.0156, 0.8131], ["Al", 0.1952, 0.6722, 0.8689], ["O", 0.2586, 0.9713, 0.793], ["O", 0.0157, 0.6146, 0.8621], ["O", 0.8355, 0.4976, 0.9196], ["Ta", 0.4974, 0.4692, 0.7905], ["Ta", 0.9651, 0.8279, 0.6797], ["O", 0.5335, 0.7699, 0.9119], ["Ta", 0.1743, 0.5041, 0.8079], ["Ta", 0.2514, 0.0837, 0.7631], ["O", 0.1857, 0.0572, 0.9181], ["Al", 0.0174, 0.9357, 0.9016], ["O", 0.4956, 0.6685, 0.701], ["O", 0.9914, 0.989, 0.8656], ["O", 0.8, 0.1647, 0.6515], ["O", 0.9892, 0.02, 0.9649], ["Ta", 0.3217, 0.9951, 0.6847], ["O", 0.3435, 0.673, 0.9639], ["O", 0.4918, 0.4762, 0.6502], ["Al", 0.2144, 0.2373, 0.9326], ["O", 0.1925, 0.6767, 0.7931], ["O", 0.7893, 0.0625, 0.7875], ["O", 0.0143, 0.5381, 0.9637], ["O", 0.6607, 0.3283, 0.965], ["O", 0.1397, 0.9735, 0.6971], ["O", 0.5487, 0.3101, 0.9035], ["O", 0.7785, 0.7845, 0.8], ["O", 0.6483, 0.9973, 0.6997], ["O", 0.3673, 0.3557, 0.7004], ["O", 0.3784, 0.9617, 0.91], ["O", 0.6783, 0.359, 0.6494], ["Al", 0.2962, 0.0086, 0.9411], ["O", 0.8345, 0.1769, 0.9661], ["O", 0.3336, 0.1649, 0.9629], ["O", 0.4536, 0.9692, 0.9619], ["O", 0.6442, 0.8346, 0.65], ["O", 0.9858, 0.4954, 0.6499], ["Ta", 0.3014, 0.4827, 0.6821], ["O", 0.1793, 0.4806, 0.7074], ["Ta", 0.8601, 0.9406, 0.7741], ["Ta", 0.6437, 0.0199, 0.8164], ["O", 0.1794, 0.3505, 0.6515], ["O", 0.347, 0.6564, 0.6523], ["O", 0.3797, 0.1438, 0.8595], ["O", 0.6783, 0.6077, 0.9094], ["O", 0.68, 0.8426, 0.9628], ["Ta", 0.0432, 0.1735, 0.841], ["O", 0.4933, 0.443, 0.8361], ["O", 0.8032, 0.7771, 0.7018], ["O", 0.2223, 0.5505, 0.847], ["O", 0.8345, 0.6603, 0.9631], ["Ta", 0.8792, 0.0778, 0.9372], ["O", 0.4733, 0.8884, 0.8006], ["O", 0.2222, 0.272, 0.858], ["O", 0.6769, 0.4846, 0.6982], ["Al", 0.7384, 0.0549, 0.8744], ["Ta", 0.4154, 0.3254, 0.8717], ["Ta", 0.6369, 0.4379, 0.9348], ["O", 0.7203, 0.9253, 0.8449], ["Al", 0.9817, 0.6591, 0.9431], ["O", 0.6901, 0.4762, 0.7945], ["Ta", 0.5152, 0.837, 0.6794], ["Al", 0.7045, 0.1674, 0.6833], ["O", 0.9861, 0.6689, 0.6987], ["Ta", 0.5127, 0.3452, 0.6788], ["Al", 0.4078, 0.0068, 0.8715]]}, "definitions": "The barrier for holes is the channel's valence edge less the insulator's, and that for electrons is the insulator's conduction edge less the channel's. By our own rule, the glass's valence edge passes over one filled level for every 20 anions, which in oxides usually puts it 0.2 to 0.7 eV under the highest, and with nitrogen can put it further. Its conduction edge passes over up to as many empty levels that are spread over fewer than ten atoms.", "notes_on_the_results": {"known_limit": "Against 12 measured cases on GaN and SiC, ten of this method's conduction edges were within about 0.8 eV, as often high as low. MgO's was about 3 eV too low, and that of an oxide of Al and Ti 1.5 eV too high. So a change in the barrier for electrons between insulators was no better than predicting none. "}, "run_times": ["r²SCAN and HSE06 on the channel's crystal (8 atoms): 8 s on 16 vCPUs (Intel Xeon).", "melt, quench and vibrations of the glass with PET-MAD, 6 runs (105 atoms): 1,544 to 1,998 s each on 4 vCPUs (AMD EPYC, Intel Xeon).", "r²SCAN relaxation of the glass in the DFT code, 6 runs (105 atoms): 143 to 488 s each on 16 vCPUs (AMD EPYC).", "levels of the glass in the DFT code, once with HSE06 and twice with dielectric-dependent PBE0, 6 runs (105 atoms): 181 to 343 s each on 16 vCPUs (AMD EPYC).", "melt and quench of the insulator on the channel with PET-MAD, 10 runs (273 atoms): 668 to 1,260 s each on 16 vCPUs (AMD EPYC, Intel Xeon).", "r²SCAN relaxation of the stack in the DFT code, 10 runs (369 atoms): 158 to 408 s each on 16 vCPUs (AMD EPYC, Intel Xeon)."]}